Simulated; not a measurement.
{"material": "amorphous SiO₂/largely crystalline HfO₂ with an oxide layer of 75% Y and 25% Rb", "family": "dipole layers between amorphous silica and largely crystalline hafnia", "design": {"dopant": "Y", "codopant": "Rb", "share": 25}, "added_cations_1e14_per_cm2": {"Rb": 1.81, "Y": 5.44}, "method": "Learned potentials made this structure. NEP89 quenched the two films, and PET-MAD relaxed them, and then, with every mass set to 25 u, melted the middle of the stack at 5000 K, held it at 3200 K for 4.5 ps, cooled it to 1400 K in 9 ps and then to 100 K, and relaxed it. r²SCAN at 500 eV (PAW, Γ point, dipole correction) then relaxed it for up to 12 steps, towards 0.12 eV/Å. Atoms tagged 0 stayed where the potentials put them, and those tagged 2 moved as one body. The undoped stacks' and crystalline oxides' values were calculated beforehand in the DFT code, with the same PAW files. A threshold shift is the vacuum step of a blank, which is the same stack with a layer of HfO₂, less this stack's.", "check_against_measurements": "This method missed its check: for six elements, differences between mean shifts were 0.32 V off, where 0.25 was allowed and predicting no change gives 0.44. That supports a large change's direction, and not its size. The other quantities are unchecked. No measured shift was compared for Rb. Measured with Y alone, in other stacks: −0.14 V for 0.1 nm of its oxide, and −0.22 V for 0.7 nm (Zheng et al., IEEE Transactions on Electron Devices, 2022).", "limits": "There is no silicon channel, gate metal or fixed charge, and the layer was put at the interface by hand. The potentials have no explicit long-range electrostatics. PET-MAD's energies favour large dipoles more than r²SCAN's do, so it probably exaggerates differences between layers. The slab's free faces can set its gap. The melt's height is fixed by an assumed volume for each oxide, which the added thickness mostly repeats.", "note": "This is one small glass. Its step scatters from glass to glass by 0.6 to 1.2 V, depending on the layer, so only the mean of many is a prediction. A state's shares are as the DFT code divides it among the atoms, and another division would give other shares.", "zero_of_the_shifts": "The blank only adds HfO₂ to HfO₂, which should shift nothing, yet its vacuum step lies 0.26 ± 0.05 V from that of the stack with no layer, for an unknown cause. So the zero of these shifts is unsure by about that much, and those from the blank were mostly more negative than the measured ones.", "threshold_shift_of_all_cells_V": {"mean": -1.014, "standard_error": 0.09, "cells": 125, "mean_from_the_stack_with_no_layer": -0.749}, "r2SCAN": {"vacuum_step_hafnia_less_silica_eV": -2.461, "slab_gap_eV": 2.686, "highest_filled_state_shares": {"O": 0.92, "Si": 0.08, "Hf": 0.0, "Y": 0.0, "Rb": 0.0}, "lowest_empty_state_shares": {"O": 0.39, "Si": 0.0, "Hf": 0.61, "Y": 0.0, "Rb": 0.0}, "threshold_shift_V": 0.758, "largest_force_left_eV_per_angstrom": 0.083, "dopants": {"Rb": {"effective_coordination_number": 4.48, "oxygen_bond_angstrom": 2.952, "share_of_its_oxygens_on_Si": 0.67, "share_of_its_oxygens_on_Hf": 0.56}, "Y": {"effective_coordination_number": 5.26, "oxygen_bond_angstrom": 2.234, "share_of_its_oxygens_on_Si": 0.21, "share_of_its_oxygens_on_Hf": 0.82}}, "Si_O_Si_bridges": 43, "oxygens_on_one_Si": 9, "O_O_bonds": 0}, "structure_from_the_learned_potentials": {"cell_angstrom": [10.5, 10.5, 29.0], "elements": "O O O O O Si Si Si Si O Si Si O O O O O O O O Si Si O O Si Si O O O O Si O O Si Si O O Si O O Si Si Si Si O Si O O O O O O Si Si O O O Si O O O O O Si O O O O O Si O O Hf O Hf Hf Hf Hf O O O O O O O O O O O Hf O O O O O O O O O O O O O O Hf Hf Hf O O O O O Hf Hf Hf O O O O O Hf Hf Hf Hf Hf Hf O Hf O Hf Hf O O O O O Hf Hf O O Hf O O O O Y O O Y O O O Rb O O O Rb Y Y Y Y O", "tags": "011010011110010011100101011000111100001111111011100001110000000000111001221111211121211221222121121212211212212121211212122122221122111121222112111111111111111111", "positions_angstrom": [[1.5, 6.109, 8.472], [10.143, 3.031, 13.906], [0.749, 9.16, 13.775], [9.453, 1.032, 5.146], [2.159, 0.385, 12.302], [4.208, 8.184, 6.151], [9.647, 2.476, 5.94], [8.992, 5.872, 11.179], [2.156, 9.458, 13.106], [3.468, 9.448, 10.101], [6.401, 3.27, 8.279], [3.072, 6.487, 8.339], [7.533, 4.379, 7.842], [9.675, 6.27, 9.764], [8.498, 3.562, 5.527], [2.8, 2.696, 7.465], [2.173, 1.46, 9.767], [10.053, 4.913, 12.044], [5.658, 3.948, 9.588], [9.347, 2.106, 7.504], [7.524, 4.675, 6.256], [10.267, 3.304, 12.342], [7.769, 8.031, 7.584], [6.164, 2.964, 12.09], [6.704, 9.218, 7.614], [0.257, 7.037, 8.835], [7.388, 2.318, 9.892], [3.265, 4.152, 5.38], [8.193, 6.123, 5.871], [9.105, 8.671, 5.344], [2.277, 1.733, 11.36], [5.008, 1.323, 13.712], [9.275, 0.54, 9.637], [5.06, 1.722, 12.177], [9.963, 10.041, 5.657], [0.976, 9.902, 5.138], [5.645, 8.907, 6.429], [2.952, 1.328, 8.329], [3.685, 2.433, 11.703], [1.22, 2.867, 11.8], [6.746, 3.623, 10.745], [2.552, 8.179, 10.434], [8.414, 1.266, 10.793], [4.989, 8.9, 14.758], [8.528, 7.145, 11.988], [2.338, 2.895, 5.908], [7.89, 0.22, 11.839], [3.381, 6.865, 9.911], [7.692, 4.874, 11.026], [3.351, 7.867, 7.504], [0.69, 3.065, 5.776], [9.98, 10.101, 7.279], [4.397, 5.188, 6.019], [4.847, 10.213, 9.748], [5.947, 9.217, 9.095], [4.535, 2.817, 16.67], [5.934, 4.643, 5.816], [2.359, 10.478, 5.753], [3.961, 5.355, 7.587], [3.424, 9.337, 5.331], [2.252, 0.192, 7.385], [2.692, 1.472, 5.158], [4.458, 0.77, 8.593], [8.807, 7.499, 6.477], [10.143, 7.243, 7.341], [4.354, 6.725, 5.404], [1.047, 8.203, 9.738], [9.196, 2.469, 11.516], [5.833, 2.374, 7.203], [9.003, 0.622, 8.061], [7.481, 0.161, 7.631], [2.436, 8.207, 12.067], [3.91, 5.033, 23.434], [5.06, 3.282, 23.858], [8.098, 8.532, 19.704], [5.526, 3.484, 18.368], [10.107, 8.984, 15.489], [9.495, 2.012, 15.546], [10.31, 3.291, 23.862], [9.243, 10.32, 19.766], [9.655, 8.832, 17.571], [4.005, 3.039, 19.642], [2.618, 3.289, 23.809], [1.182, 7.567, 16.074], [5.38, 5.033, 22.044], [1.602, 1.596, 18.307], [9.31, 6.903, 19.723], [5.379, 8.534, 22.042], [10.306, 10.29, 23.857], [8.02, 1.546, 19.618], [7.864, 10.289, 23.808], [7.906, 8.538, 21.85], [5.381, 1.536, 22.04], [4.019, 10.39, 19.873], [2.615, 10.286, 23.805], [6.716, 3.309, 20.13], [1.914, 6.779, 20.097], [2.659, 1.541, 21.85], [1.104, 10.411, 16.301], [2.657, 8.54, 21.845], [3.628, 0.082, 17.062], [5.057, 10.285, 23.855], [5.055, 6.783, 23.857], [9.538, 4.982, 18.022], [2.799, 4.893, 19.718], [1.245, 10.291, 22.332], [2.826, 1.479, 19.872], [7.908, 5.037, 21.853], [10.306, 6.787, 23.858], [6.945, 8.527, 18.098], [7.863, 6.792, 23.808], [8.737, 7.855, 14.756], [6.498, 3.285, 22.333], [0.208, 10.4, 18.366], [1.248, 3.292, 22.334], [1.437, 10.305, 20.218], [6.754, 6.769, 20.125], [7.91, 1.54, 21.852], [6.77, 10.309, 20.178], [7.867, 3.289, 23.809], [0.204, 3.358, 18.367], [3.908, 8.534, 23.431], [9.158, 8.538, 23.436], [8.17, 5.094, 19.615], [6.494, 6.785, 22.333], [9.161, 5.037, 23.437], [2.614, 6.79, 23.801], [3.913, 1.535, 23.433], [1.625, 4.88, 18.148], [2.737, 8.821, 16.568], [6.496, 10.286, 22.332], [0.129, 8.54, 22.046], [6.579, 1.621, 18.073], [9.22, 3.227, 19.828], [9.459, 1.56, 17.815], [4.391, 5.281, 18.613], [9.162, 1.54, 23.437], [2.835, 8.702, 19.829], [0.131, 1.544, 22.046], [2.659, 5.035, 21.848], [1.243, 6.789, 22.329], [9.035, 0.174, 14.972], [0.647, 2.964, 16.354], [0.129, 5.039, 22.044], [7.776, 2.847, 15.533], [5.51, 10.137, 18.229], [1.471, 3.293, 20.212], [5.304, 0.5, 11.106], [0.349, 6.779, 18.108], [6.896, 4.94, 17.982], [4.452, 7.735, 15.821], [4.052, 8.199, 18.32], [7.732, 5.343, 14.31], [5.81, 8.428, 13.494], [1.588, 8.769, 18.303], [3.333, 9.407, 14.345], [1.604, 5.911, 13.854], [2.502, 1.751, 16.305], [7.872, 8.902, 13.056], [5.69, 6.812, 17.826], [6.054, 1.617, 15.547], [5.816, 9.95, 15.694]]}, "structure_after_r2SCAN": {"cell_angstrom": [10.5, 10.5, 29.0], "elements": "O O O O O Si Si Si Si O Si Si O O O O O O O O Si Si O O Si Si O O O O Si O O Si Si O O Si O O Si Si Si Si O Si O O O O O O Si Si O O O Si O O O O O Si O O O O O Si O O Hf O Hf Hf Hf Hf O O O O O O O O O O O Hf O O O O O O O O O O O O O O Hf Hf Hf O O O O O Hf Hf Hf O O O O O Hf Hf Hf Hf Hf Hf O Hf O Hf Hf O O O O O Hf Hf O O Hf O O O O Y O O Y O O O Rb O O O Rb Y Y Y Y O", "tags": "011010011110010011100101011000111100001111111011100001110000000000111001221111211121211221222121121212211212212121211212122122221122111121222112111111111111111111", "positions_angstrom": [[1.5, 6.109, 8.472], [10.052, 3.032, 13.789], [0.66, 9.307, 13.7], [9.453, 1.032, 5.146], [2.123, 0.504, 12.256], [4.208, 8.184, 6.151], [9.647, 2.476, 5.94], [8.98, 5.912, 11.147], [2.077, 9.579, 13.04], [3.458, 9.478, 10.081], [6.415, 3.261, 8.278], [3.072, 6.487, 8.339], [7.533, 4.379, 7.842], [9.667, 6.281, 9.736], [8.498, 3.562, 5.527], [2.8, 2.696, 7.465], [2.13, 1.516, 9.74], [10.067, 4.999, 12.029], [5.662, 3.948, 9.58], [9.347, 2.106, 7.504], [7.524, 4.675, 6.256], [10.331, 3.388, 12.264], [7.769, 8.031, 7.584], [6.212, 2.951, 12.071], [6.704, 9.218, 7.614], [0.26, 7.044, 8.822], [7.428, 2.352, 9.872], [3.265, 4.152, 5.38], [8.193, 6.123, 5.871], [9.105, 8.671, 5.344], [2.301, 1.838, 11.312], [4.943, 1.346, 13.64], [9.256, 0.483, 9.631], [5.094, 1.72, 12.11], [9.963, 10.041, 5.657], [0.976, 9.902, 5.138], [5.645, 8.907, 6.429], [2.952, 1.328, 8.329], [3.766, 2.449, 11.554], [1.361, 3.04, 11.866], [6.757, 3.64, 10.725], [2.534, 8.215, 10.408], [8.493, 1.337, 10.762], [4.886, 9.036, 14.689], [8.48, 7.197, 11.917], [2.338, 2.895, 5.908], [7.963, 0.402, 11.909], [3.366, 6.89, 9.915], [7.702, 4.884, 11.032], [3.351, 7.867, 7.504], [0.69, 3.065, 5.776], [9.98, 10.101, 7.279], [4.397, 5.188, 6.019], [4.854, 10.206, 9.732], [5.946, 9.197, 9.092], [4.393, 3.036, 16.535], [5.934, 4.643, 5.816], [2.359, 10.478, 5.753], [3.961, 5.355, 7.587], [3.424, 9.337, 5.331], [2.252, 0.192, 7.385], [2.692, 1.472, 5.158], [4.458, 0.77, 8.593], [8.807, 7.499, 6.477], [10.143, 7.243, 7.341], [4.354, 6.725, 5.404], [1.034, 8.223, 9.714], [9.426, 2.538, 11.275], [5.862, 2.359, 7.202], [9.003, 0.622, 8.061], [7.481, 0.161, 7.631], [2.379, 8.305, 12.039], [3.744, 5.238, 23.329], [4.894, 3.488, 23.754], [7.941, 8.727, 19.607], [5.355, 3.692, 18.254], [9.983, 9.143, 15.389], [9.357, 2.146, 15.462], [10.144, 3.497, 23.758], [9.081, 10.518, 19.661], [9.527, 9.006, 17.476], [3.823, 3.232, 19.498], [2.452, 3.495, 23.705], [1.081, 7.747, 16.006], [5.214, 5.239, 21.94], [1.437, 1.791, 18.199], [9.151, 7.107, 19.634], [5.213, 8.74, 21.938], [10.14, 10.496, 23.753], [7.856, 1.745, 19.506], [7.698, 10.495, 23.703], [7.74, 8.744, 21.746], [5.215, 1.742, 21.935], [3.846, 10.593, 19.774], [2.449, 10.492, 23.7], [6.537, 3.521, 20.021], [1.743, 6.982, 19.983], [2.493, 1.747, 21.746], [0.972, 10.603, 16.193], [2.491, 8.746, 21.741], [3.491, 0.31, 16.963], [4.891, 10.491, 23.75], [4.888, 6.989, 23.753], [9.383, 5.194, 17.938], [2.637, 5.088, 19.607], [1.079, 10.497, 22.228], [2.651, 1.675, 19.766], [7.742, 5.243, 21.748], [10.14, 6.993, 23.754], [6.79, 8.705, 18.01], [7.697, 6.997, 23.704], [8.638, 7.997, 14.646], [6.332, 3.491, 22.228], [0.049, 10.594, 18.257], [1.082, 3.497, 22.23], [1.265, 10.512, 20.118], [6.6, 6.964, 20.038], [7.744, 1.746, 21.747], [6.606, 10.509, 20.078], [7.701, 3.494, 23.705], [0.039, 3.565, 18.267], [3.741, 8.74, 23.326], [8.992, 8.744, 23.331], [7.993, 5.302, 19.507], [6.328, 6.991, 22.229], [8.995, 5.243, 23.332], [2.447, 6.996, 23.696], [3.747, 1.741, 23.329], [1.476, 5.072, 18.042], [2.608, 9.026, 16.474], [6.33, 10.492, 22.228], [-0.037, 8.746, 21.941], [6.411, 1.818, 17.974], [9.044, 3.425, 19.724], [9.296, 1.752, 17.727], [4.237, 5.49, 18.528], [8.995, 1.746, 23.332], [2.676, 8.905, 19.725], [-0.035, 1.75, 21.942], [2.492, 5.241, 21.744], [1.077, 6.995, 22.225], [8.892, 0.308, 14.953], [0.484, 3.165, 16.268], [-0.037, 5.245, 21.939], [7.642, 2.983, 15.434], [5.352, 10.322, 18.146], [1.299, 3.493, 20.108], [5.366, 0.462, 11.09], [0.205, 6.983, 18.024], [6.734, 5.142, 17.866], [4.331, 7.872, 15.745], [3.906, 8.406, 18.227], [7.664, 5.456, 14.242], [5.714, 8.54, 13.439], [1.45, 8.999, 18.201], [3.239, 9.538, 14.285], [1.591, 6.104, 13.78], [2.351, 1.964, 16.199], [7.771, 8.969, 12.913], [5.522, 7.009, 17.677], [5.92, 1.755, 15.484], [5.68, 10.075, 15.659]]}, "run_times": ["melt and quench of 2 cells with the learned potential PET-MAD, 64 runs (162 atoms): 2,376 to 4,956 s each on 4 vCPUs (AMD EPYC, Intel Xeon).", "r²SCAN relaxation, 126 runs (162 atoms): 130 to 880 s each on 16 vCPUs (AMD EPYC, Intel Xeon).", "HSE06 single point, 4 runs (162 atoms): 788 to 1,684 s each on 16 vCPUs (Intel Xeon)."]}